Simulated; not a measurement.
{"formula": "C13H18ClNO2S", "space_group": "P-1", "property": "relaxed structure and formation energy", "method": {"name": "r²SCAN+rVV10", "program": "dft", "known_error": "On molecular and organic crystals with hydrogen in our tests, none with a Hubbard U, it put 14 formation energies 0.1 eV per atom below their measured enthalpies, and made volumes 5% too small, on average. Its competing phases and elements may have used any of our builds. Put on one zero, their energies agreed within 0.13 meV per atom in nine of ten, but about one magnetic run in fifty ended in another state."}, "notes": ["The hull is built from a list of measured and predicted phases of these elements, in the same method. Most of those were relaxed by a learned potential and then loosely by DFT, which in a few left the potential's cell as it was.", "The formation energy leaves out zero-point energy, which matters with so much hydrogen, and in our tests those of compounds rich in N–H bonds lay 0.06 to 0.19 eV per atom below their measured enthalpies.", "The cohesive energy is relative to free atoms, and not to free molecules.", "An organic compound can lie far above the hull and still keep, since its bonds change only over high barriers.", "The groups are judged by their atoms' distances, and leave out bonds to metals.", "A label such as C1 counts that element's sites, in the structure's order.", "The formation energy is relative to graphite, H₂ molecules, O₂ molecules, N₂ molecules, orthorhombic S₈ and Cl₂ molecules.", "Our list of phases has no other structure of this formula, so none was compared.", "In a crystal of molecules, the gap in r²SCAN+rVV10 was typically 35 to 45% narrower than by G₀W₀ in our tests."], "values": {"formation_energy_eV_per_atom": -0.212, "energy_above_hull_meV_per_atom": 173, "cohesive_energy_eV_per_atom": 4.58, "band_gap_eV": 4.28, "gap_is_direct": false, "least_direct_gap_eV": 4.3, "density_g_per_cm3": 1.47, "volume_Å3_per_atom": 9.03, "magnetic_order": "none", "covalent_groups_of_non_metals_per_formula_unit": {"C13H18ClNO2S": 1}, "dimensions_of_bonding": 0, "is_polar": false, "nearest_neighbours_Å": {"H–N": 1.02, "C–H": 1.08, "C–C": 1.38, "O–S": 1.44, "C–Cl": 1.82}, "neighbours": {"C1, C5, C6 and C10": "2 H at 1.09 to 1.10 Å (106 to 107° apart) and 2 C at 1.52 to 1.53 Å (C–C–C 111 to 112°)", "C2": "3 C (1 at 1.39, 1 at 1.40 and 1 at 1.50 Å)", "C3, C4, C8 and C9": "1 H at 1.08 Å and 2 C at 1.38 to 1.40 Å (C–C–C 119 to 121°)", "C7": "3 H (2 at 1.09 and 1 at 1.10 Å) and 1 C at 1.50 Å", "C11": "2 C at 1.39 and 1.40 Å (121° apart) and 1 S at 1.77 Å", "C12": "1 H at 1.09 Å, 1 N at 1.46 Å and 2 C at 1.52 and 1.53 Å", "C13": "1 H at 1.09 Å, 2 C at 1.52 and 1.53 Å (C–C–C 111°) and 1 Cl at 1.82 Å", "H1, H2, H3, H4, H5, H6, H7, H8, H9, H10, H11, H12, H13, H14, H15, H16 and H17": "1 C at 1.08 to 1.10 Å", "H18": "1 N at 1.02 Å, facing 1 O at 1.93 Å (N–H···O 170°)", "O1 and O2": "1 S at 1.44 Å", "N": "1 H at 1.02 Å, 1 C at 1.46 Å and 1 S at 1.62 Å (C–N–S 121°)", "S": "2 O at 1.44 Å (120° apart), 1 N at 1.62 Å and 1 C at 1.77 Å", "Cl": "1 C at 1.82 Å"}, "lowest_mixture_of_other_formulas": [{"formula": "CH4", "space_group": "I-43m", "share_of_atoms": 0.347, "formation_energy_eV_per_atom": -0.258, "structure_is_from": "the Materials Project"}, {"formula": "C", "share_of_atoms": 0.292}, {"formula": "H2O", "space_group": "R-3", "share_of_atoms": 0.167, "formation_energy_eV_per_atom": -1.067, "structure_is_from": "the Materials Project"}, {"formula": "NH4Cl", "space_group": "P-43m", "share_of_atoms": 0.167, "formation_energy_eV_per_atom": -0.706, "structure_is_from": "the Materials Project"}, {"formula": "S", "share_of_atoms": 0.028}], "energy_above_that_mixture_meV_per_atom": 173}, "structure": {"cell": {"a": 6.572, "b": 9.551, "c": 11.087, "alpha": 78.38, "beta": 81.93, "gamma": 73.28}, "sites": [["C", "2i", -0.0197, 0.2715, 0.3101], ["C", "2i", 0.0229, 0.8058, 0.1583], ["C", "2i", 0.0522, 0.1037, 0.7516], ["C", "2i", 0.085, 0.2982, 0.8483], ["C", "2i", 0.0777, 0.2612, 0.1779], ["C", "2i", 0.1001, 0.3441, 0.3766], ["C", "2i", 0.2166, 0.8207, 0.0732], ["C", "2i", 0.229, 0.1157, 0.6705], ["C", "2i", 0.2602, 0.3146, 0.766], ["C", "2i", 0.3151, 0.1811, 0.1741], ["C", "2i", 0.3316, 0.2229, 0.6774], ["C", "2i", 0.3366, 0.2631, 0.3724], ["C", "2i", 0.4372, 0.2509, 0.2408], ["H", "2i", 0.0154, 0.8397, 0.6376], ["H", "2i", 0.0319, 0.9757, 0.2568], ["H", "2i", -0.005, 0.2042, 0.133], ["H", "2i", 0.0351, 0.3431, 0.473], ["H", "2i", 0.0286, 0.3695, 0.9175], ["H", "2i", 0.0562, 0.3732, 0.124], ["H", "2i", 0.0826, 0.4602, 0.3334], ["H", "2i", 0.1874, 0.6662, 0.6895], ["H", "2i", 0.1892, 0.9305, 0.0149], ["H", "2i", 0.2646, 0.737, 0.0134], ["H", "2i", 0.2843, 0.0434, 0.602], ["H", "2i", 0.3503, 0.8082, 0.1268], ["H", "2i", 0.3409, 0.3975, 0.7704], ["H", "2i", 0.3377, 0.066, 0.2218], ["H", "2i", 0.3561, 0.1477, 0.418], ["H", "2i", 0.3859, 0.1775, 0.0791], ["H", "2i", 0.3952, 0.8109, 0.7574], ["H", "2i", 0.4043, 0.4432, 0.4293], ["O", "2i", 0.3284, 0.9015, 0.4494], ["O", "2i", 0.3534, 0.6559, 0.3943], ["N", "2i", 0.4537, 0.3303, 0.437], ["S", "2i", 0.453, 0.7545, 0.4323], ["Cl", "2i", 0.4444, 0.4335, 0.1547]], "relaxed_in": "r²SCAN+rVV10", "before_relaxation": {"source": "a measured one from the Crystallography Open Database", "space_group": "P-1", "cell": {"a": 6.777, "b": 9.764, "c": 11.446, "alpha": 76.92, "beta": 80.42, "gamma": 74.9}, "sites": [["C", "2i", 0.0029, 0.2762, 0.3056], ["C", "2i", 0.01, 0.8073, 0.1649], ["C", "2i", 0.0573, 0.1062, 0.7484], ["C", "2i", 0.0962, 0.2931, 0.837], ["C", "2i", 0.1051, 0.2658, 0.1787], ["C", "2i", 0.1157, 0.3472, 0.3704], ["C", "2i", 0.2006, 0.8233, 0.0774], ["C", "2i", 0.2297, 0.1193, 0.6669], ["C", "2i", 0.2684, 0.3112, 0.7542], ["C", "2i", 0.3321, 0.1858, 0.1793], ["C", "2i", 0.3329, 0.2231, 0.6691], ["C", "2i", 0.3421, 0.2671, 0.3708], ["C", "2i", 0.447, 0.2543, 0.2449], ["H", "2i", 0.0006, 0.82, 0.6489], ["H", "2i", 0.0148, 0.9616, 0.2547], ["H", "2i", 0.0338, 0.2151, 0.1421], ["H", "2i", 0.0516, 0.3462, 0.4529], ["H", "2i", 0.0528, 0.351, 0.8949], ["H", "2i", 0.0952, 0.3623, 0.1304], ["H", "2i", 0.1061, 0.4471, 0.3303], ["H", "2i", 0.138, 0.668, 0.6981], ["H", "2i", 0.1757, 0.9174, 0.0266], ["H", "2i", 0.2326, 0.7508, 0.0285], ["H", "2i", 0.2757, 0.0586, 0.6111], ["H", "2i", 0.314, 0.8118, 0.1218], ["H", "2i", 0.3382, 0.3809, 0.7562], ["H", "2i", 0.3414, 0.0856, 0.2185], ["H", "2i", 0.3457, 0.1687, 0.4163], ["H", "2i", 0.3963, 0.1876, 0.0968], ["H", "2i", 0.4147, 0.8079, 0.7479], ["H", "2i", 0.4699, 0.4191, 0.404], ["O", "2i", 0.343, 0.8939, 0.4581], ["O", "2i", 0.3576, 0.6576, 0.4063], ["N", "2i", 0.4528, 0.3333, 0.4341], ["S", "2i", 0.4572, 0.7519, 0.4409], ["Cl", "2i", 0.4728, 0.4284, 0.1574]]}}, "measured": ["Measured at an unlisted temperature: a = 6.777 Å, b = 9.764 Å, c = 11.446 Å, α = 76.92°, β = 80.42° and γ = 74.90° (Jaseer et al., Chemical communications (Cambridge, England), 2007; COD 7101742). The relaxed volume is 8.1% smaller. In the measured cell, the relaxed fractional coordinates put every atom but H within 0.21 Å of its measured place, and every H within 0.52 Å. A measured place of H is often rough, above all where it was found with X-rays, which hardly see H and put it too near the atom that it is bonded to."], "notes_on_the_results": {"notes": ["DFT reaches this structure both by itself and after a learned potential has taken the relaxation's first steps. No distortion of lower symmetry was looked for, except any that an order of spins or orbitals brings, so the crystal may be unstable against one.", "Its volume ends 8% smaller than in the measured structure from which it began. The calculation leaves out thermal and zero-point expansion.", "The strongest bonds, judged by their lengths, form separate C₁₃H₁₈O₂NSCl groups, and the shortest contact between those is H–O at 1.93 Å. Between atoms other than H it is O–N at 2.94 Å.", "No moments survive from a start with parallel spins.", "The band gap is indirect, from the zone-boundary point k = (0.5, 0, 0) to the zone-boundary point k = (0.5, 0.5, 0). The least direct gap lies at a point near k = (0.5, 0.44, 0.18). Here k is in the reciprocal axes of the conventional cell."]}, "run_times": {"relaxation_and_ground_state": ["The learned potential PET-MAD, first guess at the structure, which DFT may not use (72 atoms): 64 s on 4 vCPUs (AMD EPYC).", "r²SCAN+rVV10 single point, 2 runs (72 atoms, 18 k-points, spin-polarised): 12 to 13 s each on 16 vCPUs (AMD EPYC).", "r²SCAN+rVV10 relaxation, 3 runs (72 atoms): from 21 s (72 k-points, 2 steps) to 38 s (12 k-points, 16 steps) on 16 vCPUs, summing to 92 s.", "r²SCAN+rVV10 single point with band energies, 3 runs (72 atoms, 18 k-points): from 11 s (bands at 15 k-points) to 33 s (bands at 52 k-points) on 16 vCPUs, summing to 66 s.", "Together these used 53 vCPU-minutes."]}}